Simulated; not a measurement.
{"formula": "Mg5PdZn2", "space_group": "I4/mcm", "property": "orbital make-up of the electronic states", "method": {"name": "r²SCAN, with Löwdin's projections of the states", "program": "our DFT code", "known_error": "In our tests on 61 crystals, our DFT code and VASP agreed within 0.05 eV on a centre and 1 point on a share nine times in ten, but another choice of orbitals often changes a share by 10 to 60% of itself, and typically moves a centre by 0.1 eV, or by 0.3 for an early metal's d and 0.7 for a metal's p."}, "notes": ["Our DFT code projects the states on free atoms' orbitals, made orthogonal by Löwdin's method, and our own script averages over energy, so counts and shares are approximate.", "A shell's centre is the mean energy of the middle 80% of its filled states, over all its element's atoms, and its marks are the means around their 10% and 90% points. Its count includes its share of the bonds, so a formally empty shell has one too.", "In our tests against measurement (in arXiv:1505.05245 and arXiv:2007.11150), r²SCAN put the d states of Zn and Cd 1.6 to 3.2 eV too high.", "Energies are from the Fermi level, and states are counted down to −12 eV, or −17 for Zn 3d. A shell may have gaps between its marks, so its centre is a mean and needn't be a level. Weight in a distant band can pull a mark far out, and the centre too.", "Densities of states are of both spins, and are converged to about 5%, except beside narrow peaks and in dips. Those at the Fermi level are averaged over about 0.1 eV, so beside a steep edge they take in its tail."], "caution": "Some of these results are doubtful; see the notes after them.", "values": {"filled_shells": {"Pd 4d": {"electrons_per_atom": 9.7, "centre_eV": -3.03, "lower_mark_eV": -3.6, "upper_mark_eV": -2.3}, "Zn 3d": {"electrons_per_atom": 10.0, "centre_eV": -7.72, "lower_mark_eV": -8.0, "upper_mark_eV": -7.5}}, "states_at_the_fermi_level_per_eV_per_atom": 0.35, "mean_states_per_eV_per_atom_in_ranges_from_the_fermi_level": {"−1.5 to 0 eV": 0.35, "−0.3 to 0 eV": 0.35, "0 to 0.3 eV": 0.28, "0 to 1.5 eV": 0.32}, "shares_at_the_fermi_level_percent": {"Pd 4d": 3, "the rest": 96}, "states_at_the_fermi_level_per_eV_per_atom_of_its_element": {"Pd 4d": 0.097, "Zn 3d": 0.005}}, "structure": {"cell": {"a": 6.949, "c": 12.323}, "sites": [["Mg", "4c", 0, 0, 0], ["Mg", "16l", 0.17, 0.67, 0.1529], ["Pd", "4a", 0, 0, 0.25], ["Zn", "8h", 0.3746, 0.8746, 0]], "relaxed_in": "r²SCAN", "starting_structure": "a calculated one from the Alexandria database"}, "ground_state": {"method": "r²SCAN", "program": "our DFT code", "energy_above_hull_meV_per_atom": 67, "magnetic_order": "none"}, "notes_on_the_results": {"notes": ["Within 1.5 eV of the Fermi level the density of states, per eV and atom and averaged over about 0.1 eV, is highest (0.41) at −0.50 eV. Within 1.5 eV of the Fermi level it is lowest (0.24) at +0.25 eV.", "The rest of the states lies in shells that aren't named, such as most elements' outer s, or in no orbital, as between the atoms. At the Fermi level it is so large that the named shells are a poor description. Most metals' empty p shells aren't projected on, so their neighbours' counts and shares take in part of that weight."]}, "run_times": {"this_property": ["Our DFT code, r²SCAN single point with density of states (16 atoms, 6×6×6 k-mesh, 11×11×11 k-mesh for the density of states): 32 s on 16 vCPUs (AMD EPYC)."]}}